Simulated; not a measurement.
{"formula": "SnGeAsP", "space_group": "P3m1", "property": "plasma frequency and Fermi velocity", "method": {"name": "r²SCAN+rVV10", "program": "The DFT code and BoltzTraP2 26.3.1", "known_error": "In our tests on 28 metals, its plasma frequencies missed the measured ones by 13% in the median and were mostly too high, most of all in the magnets Fe and FeSn, at 1.7 and 2.6 times the measured."}, "notes": ["BoltzTraP2 interpolated the bands from 1829 irreducible k-points. The sums over the Fermi surface are at 300 K, without spin–orbit coupling. The plasma frequency is Drude's, unscreened. All electrons are taken to have one mean free path λ, which isn't calculated. Correlations that make electrons heavier are left out."], "caution": "Some of these results are doubtful; see the notes after them.", "values": {"plasma_frequency_eV": 0.5, "rms_fermi_velocity_1e5_m_per_s": 3.08, "resistivity_times_mean_free_path_1e-16_ohm_m2": 705, "lowest_plasma_frequency_eV": 0.46, "highest_plasma_frequency_eV": 0.52, "resistivity_times_mean_free_path_along_best_axis_1e-16_ohm_m2": 633, "resistivity_times_mean_free_path_along_worst_axis_1e-16_ohm_m2": 915}, "structure": {"cell": {"a": 3.989, "c": 6.895}, "sites": [["Sn", "1a", 0, 0, 0], ["Ge", "1b", "1/3", "2/3", 0.489], ["As", "1c", "2/3", "1/3", 0.1819], ["P", "1a", 0, 0, 0.6364]], "relaxed_in": "r²SCAN+rVV10", "starting_structure": "a calculated one from the Alexandria database"}, "ground_state": {"method": "r²SCAN+rVV10", "program": "dft", "energy_above_hull_meV_per_atom": 105, "magnetic_order": "none"}, "notes_on_the_results": {"notes": ["The plasma frequency is 0.52 eV in the ab plane and 0.46 along c, with a root mean square of 0.50. On their own k-mesh, these sums have 0.024 states per eV and atom at the Fermi level.", "The resistivity times λ is 633 × 10⁻¹⁶ Ω m² in the ab plane and 915 along c, with a harmonic mean of 705.", "In this method it has few carriers, whose number rests on a slight overlap of the bands, so these figures are only rough.", "The remaining notes are on the crystal's structure and ground state.", "The ground state's bands, in r²SCAN+rVV10, touch or overlap only slightly, and that functional can close a real gap."]}, "run_times": {"this_property": ["r²SCAN+rVV10 single point with band energies, 5 runs (4 atoms, 576 k-points): from 12 s (bands at 101 k-points) to 21 s (bands at 320 k-points) on 4 vCPUs (AMD EPYC), summing to 88 s.", "r²SCAN+rVV10 single point with band energies, 2 runs (4 atoms, 576 k-points): 13 s (bands at 712 k-points) and 20 s (bands at 1,829 k-points) on 16 vCPUs (AMD EPYC).", "BoltzTraP2, band interpolation and Boltzmann transport, 4 runs (4 atoms, 2 bands): from 3 s (101 irreducible k-points) to 17 s (1,829 irreducible k-points) on 4 vCPUs (Intel Xeon), summing to 27 s.", "Together these used 16 vCPU-minutes."]}}